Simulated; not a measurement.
{"formula": "AgSn3Te4", "space_group": "I4/mmm", "property": "Bader charges", "method": {"name": "r²SCAN+rVV10, with Bader's analysis of the density", "program": "our DFT code", "known_error": "In our tests on over 100 crystals, our DFT code's and VASP's mean charges of an element differed by 0.01 e in the median, and by about 0.3 e at most, in perchlorates, where our DFT code's match a calculation with all the electrons."}, "notes": ["A Bader charge is not an oxidation state: in a salt it's usually smaller, and in an alloy it also counts how the atoms share the space.", "Our own script averages the atoms' charges, and gives any maximum of the density on a bond between two like atoms of a non-metal or metalloid to those atoms.", "Electrons between the atoms, as in an electride, count as an atom's unless the density has a maximum there.", "The values leave out spin–orbit coupling."], "values": {"mean_charges_e": {"Ag": 0.23, "Sn": 0.71, "Te": -0.59}, "mean_basin_volumes_Å3": {"Ag": 21.9, "Sn": 24.3, "Te": 35.2}}, "structure": {"cell": {"a": 6.176, "c": 12.343}, "sites": [["Ag", "2a", 0, 0, 0], ["Sn", "2b", 0, 0, 0.5], ["Sn", "4d", 0, 0.5, 0.25], ["Te", "4c", 0, 0.5, 0], ["Te", "4e", 0, 0, 0.2457]], "relaxed_in": "r²SCAN+rVV10", "starting_structure": "a calculated one from the Alexandria database"}, "ground_state": {"method": "r²SCAN+rVV10", "program": "our DFT code", "energy_above_hull_meV_per_atom": 27, "magnetic_order": "none"}, "notes_on_the_results": {"notes": ["The remaining notes are on the crystal's structure and ground state.", "Another structure of this formula, one from Alexandria in space group P2/c, lies 9 meV per atom below the crystal."]}, "run_times": {"this_property": ["Our DFT code, r²SCAN+rVV10 single point with Bader charges (8 atoms, 392 k-points): 40 s on 4 vCPUs (Intel Xeon)."]}}